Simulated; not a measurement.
{"formula": "NaInSnF6", "space_group": "P4_2nm", "property": "Bader charges", "method": {"name": "r²SCAN, with Bader's analysis of the density", "program": "our DFT code", "known_error": "In our tests on over 100 crystals, our DFT code's and VASP's mean charges of an element differed by 0.01 e in the median, and by about 0.3 e at most, in perchlorates, where our DFT code's match a calculation with all the electrons."}, "notes": ["A Bader charge is not an oxidation state: in a salt it's usually smaller, and in an alloy it also counts how the atoms share the space.", "Our own script averages the atoms' charges, and gives any maximum of the density on a bond between two like atoms of a non-metal or metalloid to those atoms.", "The values leave out spin–orbit coupling.", "The remaining notes are on the crystal's structure and ground state.", "The gap of a halide in r²SCAN is typically 25 to 35% too narrow, by our tests."], "structure": {"cell": {"a": 5.143, "c": 10.865}, "sites": [["Na", "2a", 0, 0, 0], ["In", "2a", 0, 0, 0.3331], ["Sn", "2a", 0, 0, 0.6734], ["F", "4c", 0.1823, 0.1823, 0.1844], ["F", "4c", 0.1986, 0.1986, 0.4665], ["F", "4c", 0.2053, 0.2053, 0.8265]], "relaxed_in": "r²SCAN", "starting_structure": "a calculated one from the Alexandria database"}, "values": {"mean_charges_e": {"Na": 0.91, "In": 2.19, "Sn": 1.69, "F": -0.8}, "mean_basin_volumes_Å3": {"Na": 8.7, "In": 11.4, "Sn": 21.0, "F": 17.1}}, "ground_state": {"method": "r²SCAN", "program": "our DFT code", "energy_above_hull_meV_per_atom": 52, "magnetic_order": "none"}, "run_times": {"this_property": ["Our DFT code, r²SCAN single point with Bader charges (18 atoms, 128 k-points): 30 s on 4 vCPUs (Intel Xeon)."]}}